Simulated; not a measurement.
{"formula": "TaPd6Pt", "space_group": "I4/mmm", "property": "electric field gradients and quadrupole couplings", "method": {"name": "r²SCAN", "program": "our DFT code", "known_error": "These runs use's own PAW data, which differ from the ground state's."}, "notes": ["The gradients are for atoms at rest. Vzz is the tensor's principal value of largest size. A coupling is the size of eQVzz/h, for the isotope's tabulated quadrupole moment Q (Stone, IAEA, INDC(NDS)-0833, 2021). A site's number counts its element's sites in the structure's order.", "Spin–orbit coupling is left out, which can move the gradients at and beside Ta and Pt. In our tests it moved some heavy elements' by next to nothing, and Bi's in Bi₂Se₃ by over half.", "We haven't compared a gradient at Pt with measurement, so the known error doesn't cover it."], "caution": "Some of these results are doubtful; see the notes after them.", "structure": {"cell": {"a": 3.949, "c": 15.559}, "sites": [["Ta", "2a", 0, 0, 0], ["Pd", "4e", 0, 0, 0.2519], ["Pd", "8g", 0, 0.5, 0.1217], ["Pt", "2b", 0, 0, 0.5]], "relaxed_in": "r²SCAN", "starting_structure": "a calculated one from the Alexandria database"}, "values": {"sites": {"Ta": {"Vzz_1e21_V_per_m2": -0.83, "asymmetry": 0.0, "isotope": "181Ta", "quadrupole_coupling_size_MHz": 63.4, "highest_NQR_line_MHz": 13.6}, "Pd1": {"Vzz_1e21_V_per_m2": -0.16, "asymmetry": 0.0, "isotope": "105Pd", "quadrupole_coupling_size_MHz": 2.57, "highest_NQR_line_MHz": 0.77}, "Pd2": {"Vzz_1e21_V_per_m2": -5.85, "asymmetry": 0.14, "isotope": "105Pd", "quadrupole_coupling_size_MHz": 93.3, "highest_NQR_line_MHz": 27.9}, "Pt": {"Vzz_1e21_V_per_m2": -15.0, "asymmetry": 0.0, "Vzz_axis": "along c"}}}, "ground_state": {"method": "r²SCAN", "program": "our DFT code", "energy_above_hull_meV_per_atom": 16, "magnetic_order": "none"}, "notes_on_the_results": {"notes": ["By Löwdin's projections in our DFT code, Pt's d orbitals hold 8.95 electrons, and dxy + dx²−y² − (dxz + dyz)/2 − dz² is −0.09, with z along the axis of Vzz. These counts move charge from anions to cations, so they compare only between sites with like neighbours, and to about 0.03 electron. A positive imbalance makes Vzz more positive, but uneven p orbitals, which aren't counted, often outweigh it.", "The gradient at Pd1, Pd2 and Pt is what is left of large parts that cancel. In our repeats of gradients over 0.3 × 10²¹ V/m² that passed our other checks, our DFT code's and VASP's sizes differed by over a quarter at 3 of 36 sites of Pd.", "At Ta, Pd1 and Pd2, a coarser mesh of k-points may change the gradient by up to a quarter, or by 0.04 × 10²¹ V/m² where it is small."]}, "run_times": {"this_property": ["Our DFT code, r²SCAN single point with electric field gradients (8 atoms, 3,087 k-points): 40 s on 4 vCPUs (Intel Xeon).", "Our DFT code, r²SCAN single point with electric field gradients on a coarser k-mesh as a check (8 atoms, 1,600 k-points): 55 s on 4 vCPUs (Intel Xeon).", "Our DFT code, r²SCAN single point (8 atoms, 800 k-points): 25 s on 4 vCPUs (AMD EPYC).", "Together these used 8.0 vCPU-minutes."]}}